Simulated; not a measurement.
{"film": "hydrogenated amorphous silicon carbonitride (SiCN:H) with 21% H", "gas": "NH₃", "bond": "Si–N", "reaction": "Si–N + NH₃ → Si–NH₂ + H–N", "method": "Plane-wave PAW DFT in VASP 6.6.1, at Γ, in fixed periodic cells with one molecule and no spin. The learned potential PET-MAD, with D3(BJ), proposed paths from each bond's roomiest sides, chose the bonds that DFT repeats, and chose the optimiser's steps. r²SCAN+rVV10 converged every minimum and saddle on its own forces at 400 eV, and relaxed down both sides of each saddle. Vibrations, and the energies that an outcome or a doubt quotes, are also at those settings. The other energies are single points at those structures, at 600 eV and with harder PAW datasets for most non-metals, in r²SCAN+rVV10, r²SCAN, rev-vdW-DF2 and PBE0-D3(BJ), of which the last three may prefer other structures. The top and the products were also tried as a triplet and with opposed spins, in r²SCAN+rVV10.", "cells": "The film is modelled by 5 periodic cells, with no surface, which were chosen from 12 for a low energy and a wide gap. Each was built from chosen groups, with no dangling bond, by Wooten, Winer and Weaire's bond switching on our own rough springs, at a chosen 2.35 g/cm³, so its chemistry is assumed, and a deposited film has more defects. The learned potential PET-MAD-S 1.6 then relaxed each, with or without a brief anneal, and kept whichever of 60 or more local disturbances lowered it, and r²SCAN+rVV10 relaxed it to zero stress. Relaxing them broke a few bonds in four of the five, so their gaps and their easiest reactions may be those of defects. This record uses 3 of them, with their atoms relaxed again in VASP.", "atoms_in_a_cell": {"Si": 46, "N": 32, "C": 26, "H": 28}, "check_against_measurements": "These reactions missed our check against the literature, which is thin, and covers only H₂O and H₂ at Si–O, Ge–O, Si–Si and Si–N. With zero-point energies, r²SCAN+rVV10's lowest energies of reaction were 0.5 to 1.6 eV under four measured enthalpies, in silica, a sodium silicate and amorphous silicon, with one sign right. That mean error of 1.1 eV, or 530% of their size, misses both our first mark of 35% and the looser 0.3 eV that replaced it. Looking afterwards, we found each measured value between our lowest and typical ones, so these quickly made cells' most strained bonds are probably weaker than those that such measurements see. Only two of three measured orders were right, as H₂ came out harder to free from silicon than from its nitride. Two barriers met their mark of 25% on average, which says little: H₂'s release from silicon was 36% too high, and SiO₂'s typical barrier for H₂O matched a value that a model only extrapolates from the growth of cracks.", "known_errors": "In 14 such reactions of small molecules, all four functionals put the top too low against CCSD(T), by 0.16 to 0.23 eV on average (12 to 18%). So their agreement doesn't bound the error, and a rate may be 10³ to 10⁴ times too high at 25 °C, though tunnelling would raise the true one. Their energies of reaction were 0.03 to 0.05 eV off (4 to 8%). At 26 bonds in films, none of them a sulphide or selenide, our second DFT code agreed in r²SCAN+rVV10 to about 0.01 eV (1 to 2%). So did a 2×2×2 mesh, but for In₂O₃ and silicon's Si–Si, where it was 0.05 to 0.08 eV higher (3 to 13%). The search can miss the molecule's lowest pose near a bond, which leaves a barrier too low. The rest is by the learned potential. In a cell twice as wide, tops moved by 0.05 eV on average (3%) and products by 0.08 eV (13%), mostly down. The choice of random bonds leaves a typical value unsure by about 0.2 eV (11% of a top, and 27% of an energy of reaction), and a lowest value depends on these cells' few most strained bonds. In eight cases of silicon's compounds with no metal, a search with twice the effort moved no lowest or median top or energy of reaction by over 0.07 eV (7% of their mean size).", "definitions": "The molecule H–Y splits across one of the film's bonds M–X, to give M–Y and X–H. Here M is Si, X is N, and Y is the molecule's N. Energies over the free gas include the strain of making room in a cell of fixed volume, which a surface would spare, and which can outweigh the bonds' own energies in a dense film or for a large molecule. The molecule reacts alone, inside the film. A second molecule, a surface, a charge or a radical can lower the barrier greatly. Other reactions, as where H goes to an atom that isn't bonded to M, weren't searched, and may be easier or end lower. These products too may lie lower once they have moved further apart. The top is the path's highest saddle, and the barrier counts from the lowest minimum found before it, which is usually the intact molecule near the bond or bound to M. Its way through the film to that minimum isn't included, and may be the slower step. The potential also proposed other forms of the molecule and of the products near the path's two ends, and the ways between those and the path weren't followed. The energy of reaction is that of the products' lowest form found. Where the film relaxed lower once the gas was taken away, energies count from that. Rates are for one bond, by harmonic transition-state theory, with no tunnelling or back reaction. Only the molecule, M, X and X's own H vibrate, none more softly than 60 cm⁻¹. A prefactor goes with the barrier as given, and so holds the zero-point term. The rate at 1 bar is the rate once there times the chance that a molecule is there, in equilibrium with an ideal gas, and free energies have each gas at 1 bar. The film needn't last at these temperatures.", "search": "The cells have 270 such bonds. The potential searched 24 at random, and 24 more whose tops or products were their cell's lowest in a quicker look at the rest. At the random ones it found a saddle at 12, other bonds reacting too or instead at 7, products that didn't last at 3 and no path at 2. Those counts aren't DFT's.", "summary_eV": {"the lowest top over the free gas": {"r²SCAN+rVV10": -0.08, "r²SCAN": 0.21, "rev-vdW-DF2": 0.06, "PBE0-D3(BJ)": -0.22, "note": "Of the 5 bonds studied, the molecule falls apart with no barrier once it's put there at 1. The lowest start with no barrier lies about 0.2 eV over the free gas, in r²SCAN+rVV10."}, "the barrier at the bond with the lowest top": {"r²SCAN+rVV10": 0.28, "r²SCAN": 0.28, "rev-vdW-DF2": 0.27, "PBE0-D3(BJ)": 0.27, "note": "Of the 5 bonds studied, the molecule falls apart with no barrier once it's put there at 1."}, "the lowest energy of reaction": {"r²SCAN+rVV10": -1.17, "r²SCAN": -0.89, "rev-vdW-DF2": -1.02, "PBE0-D3(BJ)": -1.21}, "a typical top over the free gas": {"r²SCAN+rVV10": 2.59, "r²SCAN": 2.86, "rev-vdW-DF2": 2.64, "PBE0-D3(BJ)": 2.39, "note": "It's over 3 bonds. The potential found a path of this reaction's own at only 12 of 24 random bonds. M and X stay bonded at 1 of them. A doubt at one of them: The path's stretches weren't all joined by saddles' own descents, so it may have a further hump."}, "a typical barrier": {"r²SCAN+rVV10": 2.12, "r²SCAN": 2.12, "rev-vdW-DF2": 2.06, "PBE0-D3(BJ)": 2.04, "note": "It's over 3 bonds. The potential found a path of this reaction's own at only 12 of 24 random bonds. M and X stay bonded at 1 of them. A doubt at one of them: The path's stretches weren't all joined by saddles' own descents, so it may have a further hump."}, "a typical energy of reaction": {"r²SCAN+rVV10": 1.49, "r²SCAN": 1.77, "rev-vdW-DF2": 1.62, "PBE0-D3(BJ)": 1.28, "note": "It's over 3 bonds. The potential found a path of this reaction's own at only 12 of 24 random bonds. M and X stay bonded at 1 of them."}}, "methods_agree_on": {"the sign of the lowest energy of reaction": true, "the sign of a typical energy of reaction": true, "the order of the bonds' tops": true, "the order of their energies of reaction": true}, "bonds": [{"cell": 1, "atoms_M_and_X": [42, 49], "chosen_for": "being typical", "outcome": "The path has one saddle. The barrier counts from another minimum of the molecule's, which lies 0.68 eV under the path's start. With the rest of the film held, the reacting atoms have no unstable vibration at the top, so their softest stands in for it, and any rate is rougher.", "over_the_free_gas_and_the_bare_film_eV": {"before the top": {"r²SCAN+rVV10": 0.23, "r²SCAN": 0.5, "rev-vdW-DF2": 0.4, "PBE0-D3(BJ)": 0.12}, "top": {"r²SCAN+rVV10": 2.43, "r²SCAN": 2.7, "rev-vdW-DF2": 2.46, "PBE0-D3(BJ)": 2.29}, "products": {"r²SCAN+rVV10": 1.72, "r²SCAN": 2.01, "rev-vdW-DF2": 1.81, "PBE0-D3(BJ)": 1.49}}, "barrier_eV": {"r²SCAN+rVV10": 2.19, "r²SCAN": 2.2, "rev-vdW-DF2": 2.06, "PBE0-D3(BJ)": 2.18}, "r²SCAN+rVV10": {"zero-point_energies_to_add_eV": {"before the top": 0.12, "top": 0.1, "products": 0.16}, "bare_film": {"M's_neighbours_Å": "N 1.72, N 1.77, C 1.80, N 1.81", "X's_neighbours_Å": "Si 1.76, Si 1.77, Si 1.81", "angles_at_X_from_M_degrees": [113, 121], "distances_Å": {"M–X": 1.81}, "Bader_charges": {"M": 3.02, "X": -2.28}, "gap_at_Γ_eV": {"r²SCAN+rVV10": 3.15, "PBE0-D3(BJ)": 4.64}}, "before the top": {"distances_Å": {"M–X": 1.81, "M–Y": 4.99, "Y–H": 1.01, "X–H": 4.38}, "Bader_charges": {"M": 3.02, "X": -2.29, "Y": -1.24, "H": 0.4}, "Y's_neighbours_Å": "H 1.01, H 1.02, H 1.02", "gap_at_Γ_eV": {"r²SCAN+rVV10": 3.21, "PBE0-D3(BJ)": 4.69}}, "top": {"distances_Å": {"M–X": 2.05, "M–Y": 2.53, "Y–H": 2.01, "X–H": 1.03}, "Bader_charges": {"M": 2.93, "X": -2.0, "Y": -1.46, "H": 0.47}, "other_bonds_changed": {"made": {"Si–N(Y)": 1, "Si–N": 1}}, "gap_at_Γ_eV": {"r²SCAN+rVV10": 2.81, "PBE0-D3(BJ)": 4.28}}, "products": {"distances_Å": {"M–X": 2.54, "M–Y": 1.86, "Y–H": 3.09, "X–H": 1.02}, "Bader_charges": {"M": 3.0, "X": -1.94, "Y": -1.66, "H": 0.38}, "Y's_neighbours_Å": "H 1.02, H 1.02, Si 1.86, Si 1.91", "other_bonds_changed": {"made": {"Si–N(Y)": 1}}, "gap_at_Γ_eV": {"r²SCAN+rVV10": 3.05, "PBE0-D3(BJ)": 4.54}}, "atoms_about_M_at_the_top_Å": "Si(M) 0.00 0.00 0.00; N -0.43 -1.13 -1.24; N -1.42 0.14 1.00; C 0.22 1.63 -0.79; N(X) 1.88 -0.79 0.23; H(H) 1.63 -1.31 1.09; N(Y) 0.54 -0.31 2.46; Si -0.51 -2.60 -0.32; N -0.57 -2.35 1.44; Si -1.23 -0.92 2.40; Si -2.28 1.60 0.92; Si 0.54 2.86 0.59; H 0.60 0.58 2.94; Si 2.89 0.59 0.96; C 1.95 2.15 1.60; H 1.23 -0.89 2.95; Si 2.44 -2.19 -0.79; N 2.97 1.47 -0.81; C 1.08 -3.47 -0.53; H 1.70 2.05 2.67; H 3.06 -0.04 2.34; C -1.32 -0.43 4.33; H -0.50 0.22 4.68; H 3.76 -1.94 2.34; N 3.99 -2.66 1.64", "rates": {"25 °C": {"log10_prefactor_per_s": 12.6, "log10_rate_once_there_per_s": -24.4, "log10_rate_at_1_bar_per_s": -38.0, "its_range_over_the_methods": [-42.6, -35.8], "free_energy_of_reaction_eV": 2.35}, "400 °C": {"log10_prefactor_per_s": 12.3, "log10_rate_once_there_per_s": -4.1, "log10_rate_at_1_bar_per_s": -14.5, "its_range_over_the_methods": [-16.6, -13.5], "free_energy_of_reaction_eV": 3.03}, "900 °C": {"log10_prefactor_per_s": 12.2, "log10_rate_once_there_per_s": 2.8, "log10_rate_at_1_bar_per_s": -6.4, "its_range_over_the_methods": [-7.5, -5.8], "free_energy_of_reaction_eV": 3.89}}}}, {"cell": 2, "atoms_M_and_X": [26, 62], "chosen_for": "a low top", "outcome": "The path has one saddle. With the rest of the film held, the reacting atoms have no unstable vibration at the top, so their softest stands in for it, and any rate is rougher.", "over_the_free_gas_and_the_bare_film_eV": {"before the top": {"r²SCAN+rVV10": -0.36, "r²SCAN": -0.08, "rev-vdW-DF2": -0.2, "PBE0-D3(BJ)": -0.49}, "top": {"r²SCAN+rVV10": -0.08, "r²SCAN": 0.21, "rev-vdW-DF2": 0.06, "PBE0-D3(BJ)": -0.22}, "products": {"r²SCAN+rVV10": -0.97, "r²SCAN": -0.69, "rev-vdW-DF2": -0.74, "PBE0-D3(BJ)": -1.1}}, "barrier_eV": {"r²SCAN+rVV10": 0.28, "r²SCAN": 0.28, "rev-vdW-DF2": 0.27, "PBE0-D3(BJ)": 0.27}, "r²SCAN+rVV10": {"zero-point_energies_to_add_eV": {"before the top": 0.15, "top": 0.14, "products": 0.14}, "bare_film": {"M's_neighbours_Å": "N 1.84, C 1.89, C 1.89, C 1.95", "X's_neighbours_Å": "Si 1.81, Si 1.84, Si 1.85", "angles_at_X_from_M_degrees": [84, 132], "distances_Å": {"M–X": 1.84}, "Bader_charges": {"M": 2.76, "X": -2.22}, "gap_at_Γ_eV": {"r²SCAN+rVV10": 3.06, "PBE0-D3(BJ)": 4.65}}, "before the top": {"distances_Å": {"M–X": 1.91, "M–Y": 2.0, "Y–H": 1.02, "X–H": 2.25}, "Bader_charges": {"M": 2.8, "X": -2.23, "Y": -1.42, "H": 0.44}, "Y's_neighbours_Å": "H 1.02, H 1.03, H 1.03, Si 2.00", "gap_at_Γ_eV": {"r²SCAN+rVV10": 3.1, "PBE0-D3(BJ)": 4.65}}, "top": {"distances_Å": {"M–X": 2.58, "M–Y": 1.9, "Y–H": 1.03, "X–H": 1.89}, "Bader_charges": {"M": 2.77, "X": -2.15, "Y": -1.5, "H": 0.5}, "gap_at_Γ_eV": {"r²SCAN+rVV10": 3.06, "PBE0-D3(BJ)": 4.62}}, "products": {"distances_Å": {"M–X": 3.01, "M–Y": 1.74, "Y–H": 1.96, "X–H": 1.02}, "Bader_charges": {"M": 2.84, "X": -2.0, "Y": -1.62, "H": 0.47}, "Y's_neighbours_Å": "H 1.02, H 1.02, Si 1.74", "gap_at_Γ_eV": {"r²SCAN+rVV10": 3.17, "PBE0-D3(BJ)": 4.71}}, "atoms_about_M_at_the_top_Å": "Si(M) 0.00 0.00 0.00; C -1.47 0.85 0.75; C 0.60 -1.45 1.02; N(Y) -0.82 -0.66 -1.58; C 1.20 1.50 0.38; H(H) -0.41 -0.08 -2.33; H 1.21 -0.98 1.80; H -0.50 -1.63 -1.70; H -1.85 -0.67 -1.53; Si -0.35 2.23 1.09; N(X) 1.45 0.18 -2.12; Si 2.41 0.82 -0.88; Si 1.97 -2.14 -0.02; Si -0.90 -2.17 1.78; N -1.46 -2.77 0.15; C 3.06 -0.67 0.01; N 1.81 -2.64 -1.67; Si 1.95 -1.32 -2.79; C -3.57 -0.58 -0.61; H -0.75 1.92 -4.12; H -2.99 0.77 -3.46; H 2.23 2.58 -3.28; N 3.67 -1.28 -2.83; H 0.21 -1.57 -4.55", "rates": {"25 °C": {"log10_prefactor_per_s": 12.8, "log10_rate_once_there_per_s": 8.1, "log10_rate_at_1_bar_per_s": 3.9, "its_range_over_the_methods": [-1.0, 6.3], "free_energy_of_reaction_eV": -0.36}, "400 °C": {"log10_prefactor_per_s": 12.7, "log10_rate_once_there_per_s": 10.6, "log10_rate_at_1_bar_per_s": 4.0, "its_range_over_the_methods": [1.9, 5.1], "free_energy_of_reaction_eV": 0.28}, "900 °C": {"log10_prefactor_per_s": 12.7, "log10_rate_once_there_per_s": 11.5, "log10_rate_at_1_bar_per_s": 4.2, "its_range_over_the_methods": [3.0, 4.8], "free_energy_of_reaction_eV": 1.11}}}}, {"cell": 3, "atoms_M_and_X": [6, 66], "chosen_for": "being typical", "outcome": "The path has one saddle. The barrier counts from another minimum of the molecule's, which lies 0.15 eV under the path's start. The molecule rests on another atom than M, and the barrier includes its move from there, where it may split more easily. M and X stay bonded in the products.", "over_the_free_gas_and_the_bare_film_eV": {"before the top": {"r²SCAN+rVV10": 1.75, "r²SCAN": 2.03, "rev-vdW-DF2": 1.8, "PBE0-D3(BJ)": 1.58}, "top": {"r²SCAN+rVV10": 2.76, "r²SCAN": 3.04, "rev-vdW-DF2": 2.87, "PBE0-D3(BJ)": 2.53}, "products": {"r²SCAN+rVV10": 1.64, "r²SCAN": 1.93, "rev-vdW-DF2": 1.74, "PBE0-D3(BJ)": 1.43}}, "barrier_eV": {"r²SCAN+rVV10": 1.01, "r²SCAN": 1.01, "rev-vdW-DF2": 1.08, "PBE0-D3(BJ)": 0.95}, "r²SCAN+rVV10": {"zero-point_energies_to_add_eV": {"before the top": 0.19, "top": 0.03, "products": 0.2}, "top's_imaginary_wavenumber_with_the_rest_of_the_film_held_per_cm": 1040, "bare_film": {"M's_neighbours_Å": "H 1.46, N 1.73, N 1.79, C 1.83", "X's_neighbours_Å": "Si 1.71, Si 1.71, Si 1.73", "angles_at_X_from_M_degrees": [123, 126], "distances_Å": {"M–X": 1.73}, "Bader_charges": {"M": 2.92, "X": -2.35}, "gap_at_Γ_eV": {"r²SCAN+rVV10": 1.75, "PBE0-D3(BJ)": 3.19}}, "before the top": {"distances_Å": {"M–X": 1.76, "M–Y": 2.73, "Y–H": 1.03, "X–H": 1.81}, "Bader_charges": {"M": 2.91, "X": -2.33, "Y": -1.51, "H": 0.48}, "Y's_neighbours_Å": "H 1.01, H 1.02, H 1.03, Si 1.87", "other_bonds_changed": {"made": {"Si–N(Y)": 1}}, "gap_at_Γ_eV": {"r²SCAN+rVV10": 1.56, "PBE0-D3(BJ)": 2.98}}, "top": {"distances_Å": {"M–X": 1.93, "M–Y": 1.86, "Y–H": 1.28, "X–H": 1.22}, "Bader_charges": {"M": 2.95, "X": -2.2, "Y": -1.55, "H": 0.5}, "gap_at_Γ_eV": {"r²SCAN+rVV10": 1.57, "PBE0-D3(BJ)": 2.95}}, "products": {"distances_Å": {"M–X": 1.93, "M–Y": 1.9, "Y–H": 2.11, "X–H": 1.02}, "Bader_charges": {"M": 2.93, "X": -2.0, "Y": -1.64, "H": 0.39}, "Y's_neighbours_Å": "H 1.01, H 1.02, Si 1.90, Si 1.92", "other_bonds_changed": {"made": {"Si–N(Y)": 1}}, "gap_at_Γ_eV": {"r²SCAN+rVV10": 1.38, "PBE0-D3(BJ)": 2.71}}, "atoms_about_M_at_the_top_Å": "Si(M) 0.00 0.00 0.00; H 0.05 0.20 -1.46; N 1.40 0.62 1.04; N(Y) 0.93 -1.61 -0.07; C -1.25 1.33 0.41; N(X) -1.31 -1.39 0.29; H(H) -0.26 -2.00 0.17; H -2.08 1.20 -0.29; H 0.89 -2.03 -1.00; H -0.82 2.34 0.28; H 1.83 -1.74 0.37; H 0.82 1.97 -1.86; Si 2.68 1.00 -0.08; Si -1.76 1.08 2.12; C 2.55 0.18 -1.82; Si -1.59 -2.03 1.86; Si -2.63 -1.91 -0.62; N -1.94 -0.60 2.69; H -0.33 -2.75 1.98; N -2.32 -1.30 -2.20; Si 2.61 -1.60 -2.03; H 1.42 -3.66 -0.41; C 0.89 -2.74 -2.76; H -3.82 -0.72 1.01; H 0.69 -3.61 -2.11; H -1.32 -3.97 -0.81; N 3.72 -2.16 -0.68; C -4.18 -1.53 0.35; C -2.38 -3.71 -0.79; C 2.05 -4.16 0.30", "rates": {"25 °C": {"log10_prefactor_per_s": 15.4, "log10_rate_once_there_per_s": -1.8, "log10_rate_at_1_bar_per_s": -42.6, "its_range_over_the_methods": [-47.2, -38.6], "free_energy_of_reaction_eV": 2.32}, "400 °C": {"log10_prefactor_per_s": 14.2, "log10_rate_once_there_per_s": 6.6, "log10_rate_at_1_bar_per_s": -16.6, "its_range_over_the_methods": [-18.6, -14.8], "free_energy_of_reaction_eV": 3.01}, "900 °C": {"log10_prefactor_per_s": 13.8, "log10_rate_once_there_per_s": 9.5, "log10_rate_at_1_bar_per_s": -7.5, "its_range_over_the_methods": [-8.7, -6.6], "free_energy_of_reaction_eV": 3.91}}}}, {"cell": 3, "atoms_M_and_X": [11, 51], "chosen_for": "being typical", "outcome": "The path has one saddle. The barrier counts from another minimum of the molecule's, which lies 1.12 eV under the path's start.", "over_the_free_gas_and_the_bare_film_eV": {"before the top": {"r²SCAN+rVV10": -0.58, "r²SCAN": -0.31, "rev-vdW-DF2": -0.46, "PBE0-D3(BJ)": -0.65}, "top": {"r²SCAN+rVV10": 2.57, "r²SCAN": 2.84, "rev-vdW-DF2": 2.58, "PBE0-D3(BJ)": 2.34}, "products": {"r²SCAN+rVV10": 1.12, "r²SCAN": 1.37, "rev-vdW-DF2": 1.3, "PBE0-D3(BJ)": 0.91}}, "barrier_eV": {"r²SCAN+rVV10": 3.14, "r²SCAN": 3.15, "rev-vdW-DF2": 3.04, "PBE0-D3(BJ)": 2.98}, "r²SCAN+rVV10": {"zero-point_energies_to_add_eV": {"before the top": 0.12, "top": 0.13, "products": 0.18}, "top's_imaginary_wavenumber_with_the_rest_of_the_film_held_per_cm": 36, "film_relaxed_lower_by_eV": 0.04, "bare_film": {"M's_neighbours_Å": "N 1.72, N 1.86, C 1.95, C 2.05", "X's_neighbours_Å": "Si 1.76, Si 1.79, Si 1.86", "angles_at_X_from_M_degrees": [117, 128], "distances_Å": {"M–X": 1.86}, "Bader_charges": {"M": 2.82, "X": -2.27}, "gap_at_Γ_eV": {"r²SCAN+rVV10": 1.79, "PBE0-D3(BJ)": 3.24}}, "before the top": {"distances_Å": {"M–X": 1.86, "M–Y": 5.34, "Y–H": 1.03, "X–H": 4.45}, "Bader_charges": {"M": 2.82, "X": -2.27, "Y": -1.3, "H": 0.46}, "Y's_neighbours_Å": "H 1.02, H 1.02, H 1.03", "other_bonds_changed": {"made": {"Si–N(Y)": 1}}, "gap_at_Γ_eV": {"r²SCAN+rVV10": 1.75, "PBE0-D3(BJ)": 3.18}}, "top": {"distances_Å": {"M–X": 2.71, "M–Y": 2.1, "Y–H": 1.03, "X–H": 1.63}, "Bader_charges": {"M": 2.68, "X": -2.13, "Y": -1.46, "H": 0.47}, "gap_at_Γ_eV": {"r²SCAN+rVV10": 1.82, "PBE0-D3(BJ)": 3.32}}, "products": {"distances_Å": {"M–X": 3.22, "M–Y": 1.88, "Y–H": 2.45, "X–H": 1.02}, "Bader_charges": {"M": 2.81, "X": -1.95, "Y": -1.64, "H": 0.38}, "Y's_neighbours_Å": "H 1.02, H 1.02, Si 1.88, Si 1.95", "other_bonds_changed": {"made": {"Si–N(Y)": 1}}, "gap_at_Γ_eV": {"r²SCAN+rVV10": 1.55, "PBE0-D3(BJ)": 3.08}}, "atoms_about_M_at_the_top_Å": "Si(M) 0.00 0.00 0.00; N 0.90 1.42 0.25; C -1.87 -0.14 0.68; C 1.13 -1.22 1.11; N(Y) -0.45 0.74 -1.91; H(H) 0.06 0.00 -2.41; N(X) 0.59 -1.52 -2.16; H -0.04 1.63 -2.23; H -1.43 0.73 -2.26; Si 0.16 2.89 -0.33; Si 1.84 1.54 1.78; H -2.09 1.89 -1.00; N -1.98 -1.68 -1.63; Si -2.94 -0.52 -0.87; C -1.68 2.89 -0.99; Si 2.03 -0.93 -2.80; H 2.12 0.58 -2.84; C 3.15 -1.32 -1.17; Si -0.86 -1.98 -2.93; N -3.25 0.39 -2.33; C -0.80 -3.72 -2.53; Si 0.94 -4.12 -2.05; N -1.29 -1.55 -4.57; H -0.12 1.37 -4.86; C 1.74 -1.21 -4.78", "rates": {"25 °C": {"log10_prefactor_per_s": 11.8, "log10_rate_once_there_per_s": -41.4, "log10_rate_at_1_bar_per_s": -41.5, "its_range_over_the_methods": [-45.4, -38.7], "free_energy_of_reaction_eV": 1.78}, "400 °C": {"log10_prefactor_per_s": 11.6, "log10_rate_once_there_per_s": -11.9, "log10_rate_at_1_bar_per_s": -15.8, "its_range_over_the_methods": [-17.9, -14.1], "free_energy_of_reaction_eV": 2.46}, "900 °C": {"log10_prefactor_per_s": 11.5, "log10_rate_once_there_per_s": -2.0, "log10_rate_at_1_bar_per_s": -7.2, "its_range_over_the_methods": [-8.4, -6.3], "free_energy_of_reaction_eV": 3.34}}}, "doubts": ["Some of these results are doubtful; see the notes after them."], "notes_on_the_results": {"doubts": ["The path's stretches weren't all joined by saddles' own descents, so it may have a further hump."]}}, {"cell": 3, "atoms_M_and_X": [34, 71], "chosen_for": "a low top and low products", "outcome": "The intact molecule has a shallow minimum there, from which a scan found no hump of over 0.06 eV. The products' lowest form is 0.12 eV under the path's own end.", "over_the_free_gas_and_the_bare_film_eV": {"before the top": {"r²SCAN+rVV10": 0.18, "r²SCAN": 0.46, "rev-vdW-DF2": 0.24, "PBE0-D3(BJ)": 0.17}, "products": {"r²SCAN+rVV10": -1.17, "r²SCAN": -0.89, "rev-vdW-DF2": -1.02, "PBE0-D3(BJ)": -1.21}}, "r²SCAN+rVV10": {"zero-point_energies_to_add_eV": {"before the top": 0.12, "products": 0.09}, "bare_film": {"M's_neighbours_Å": "H 1.49, N 1.71, N 1.74, N 1.79", "X's_neighbours_Å": "Si 1.71, Si 1.72, Si 1.79", "angles_at_X_from_M_degrees": [89, 120], "distances_Å": {"M–X": 1.79}, "Bader_charges": {"M": 2.97, "X": -2.31}, "gap_at_Γ_eV": {"r²SCAN+rVV10": 1.75, "PBE0-D3(BJ)": 3.19}}, "before the top": {"distances_Å": {"M–X": 2.04, "M–Y": 1.93, "Y–H": 1.03, "X–H": 2.56}, "Bader_charges": {"M": 3.01, "X": -2.26, "Y": -1.4, "H": 0.5}, "Y's_neighbours_Å": "H 1.02, H 1.03, H 1.03, Si 1.93", "gap_at_Γ_eV": {"r²SCAN+rVV10": 1.67, "PBE0-D3(BJ)": 3.12}}, "products": {"distances_Å": {"M–X": 3.57, "M–Y": 1.74, "Y–H": 3.96, "X–H": 1.03}, "Bader_charges": {"M": 3.01, "X": -2.0, "Y": -1.61, "H": 0.44}, "Y's_neighbours_Å": "H 1.02, H 1.02, Si 1.74", "gap_at_Γ_eV": {"r²SCAN+rVV10": 1.89, "PBE0-D3(BJ)": 3.3}}, "atoms_about_M_in_the_products_Å": "Si(M) 0.00 0.00 0.00; H -0.25 -0.12 1.45; N -0.30 -1.46 -0.83; N(Y) -1.11 1.16 -0.66; N 1.66 0.45 -0.23; H -2.08 0.84 -0.60; H 0.22 -2.27 -0.46; H -1.07 2.09 -0.25; Si 2.66 -0.92 0.35; N 1.76 -1.79 1.54; Si -0.90 -1.72 -2.39; N 1.46 0.42 -3.00; N(X) -1.18 -0.32 -3.35; H -0.28 3.77 0.02; Si 0.02 0.80 -3.76; N -2.58 -2.24 -2.26; C -0.53 2.53 -3.42; Si -2.40 2.17 -3.03; N -3.62 0.63 -2.65; C 0.20 -2.97 -3.44; H(H) -1.76 -0.56 -4.17; Si -3.77 -1.10 -2.93; C 0.65 0.11 -5.39; H 0.18 -0.87 -5.47; Si -0.94 -3.26 -4.95; N -3.77 -1.36 -4.65; H -4.11 -0.57 -5.20; N -1.30 -2.34 -6.39", "rates": {"25 °C": {"free_energy_of_reaction_eV": -0.63}, "400 °C": {"free_energy_of_reaction_eV": -0.02}, "900 °C": {"free_energy_of_reaction_eV": 0.74}}}}], "run_times": ["r²SCAN+rVV10 relaxation of the film alone, in VASP, 3 runs (132 atoms): 229 to 285 s each on 16 vCPUs (AMD EPYC).", "a search for the reaction's paths with the learned potential PET-MAD and D3(BJ), 3 runs (136 atoms): 4,731 to 6,748 s each on 8 vCPUs (AMD EPYC, Intel Xeon).", "r²SCAN+rVV10 search for the saddle and its two sides, in VASP, with the learned potential PET-MAD choosing the steps, 5 runs (136 atoms): 1,008 to 4,896 s each on 16 vCPUs (AMD EPYC, Intel Xeon).", "r²SCAN+rVV10 relaxation of the products, in VASP, with the learned potential PET-MAD choosing the steps, 5 runs (136 atoms): 152 to 262 s each on 16 vCPUs (AMD EPYC, Intel Xeon).", "single points in r²SCAN+rVV10, then rev-vdW-DF2, then r²SCAN, then PBE0-D3(BJ), in VASP, 19 runs (4 to 136 atoms): 165 to 1,825 s each on 16 vCPUs (AMD EPYC, Intel Xeon).", "r²SCAN+rVV10 vibrations of the reacting atoms, by finite differences, in VASP, 19 runs (132 to 136 atoms): 494 to 3,966 s each on 16 vCPUs (AMD EPYC, Intel Xeon).", "r²SCAN+rVV10 single points with no spin, opposed spins and as a triplet, in VASP, 9 runs (136 atoms): 377 to 726 s each on 16 vCPUs (AMD EPYC, Intel Xeon).", "r²SCAN+rVV10 relaxation of the film once the gas is taken out, in VASP, with the learned potential PET-MAD choosing the steps, 5 runs (132 atoms): 276 to 1,064 s each on 16 vCPUs (AMD EPYC, Intel Xeon).", "r²SCAN+rVV10 relaxation and vibrations of the free gas, in VASP (4 atoms): 650 s on 16 vCPUs (Intel Xeon)."]}